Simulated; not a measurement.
{"formula": "CsCeIn2Br6", "space_group": "R3", "property": "effective masses", "method": {"name": "r²SCAN+U without spin–orbit coupling or phonons, as the bare bands' conductivity masses, averaged over each edge's carriers at 300 K", "program": "The DFT code and BoltzTraP2 26.3.1"}, "notes": ["A carrier's mass is the harmonic mean over directions.", "The distance to the next band is the least at one k-point, among the states within 0.1 eV of the edge.", "A density-of-states mass is that of one band with both spins which would hold as many carriers.", "Spin–orbit coupling on its heavy atoms can change the masses markedly.", "The moments are held in their order, which a real crystal may have lost at 300 K. Another order, even of nearly the same energy, can halve or double a heavy mass.", "Values are capped at 50 mₑ. A heavier mass is only rough, and the interpolation's noise can make it far too light.", "These masses can depend strongly on the U, and with the same U two codes differed by a quarter in one of our tests. Real carriers in such a crystal may hop as small polarons, which are left out.", "Coordinates of k are in the reciprocal axes of the conventional cell.", "The remaining notes are on the crystal's structure and ground state.", "In our tests on UO₂, CeO₂ and CeF₃, the gap in r²SCAN+U was about 1 to 3 eV too narrow (against the measured gaps in Chen and Kaltsoyannis, J. Phys. Chem. C 126, 11426, 2022; Lukens et al., Chemical Science, 2023; and Itoh et al., Journal of Luminescence, 2009).", "r²SCAN+U can choose the wrong magnetic order, or give one to a crystal that really has none."], "caution": "Some of these results are doubtful; see the notes after them.", "structure": {"cell": {"a": 8.35, "c": 21.198}, "sites": [["Cs", "3a", 0, 0, 0], ["Ce", "3a", 0, 0, 0.4792], ["In", "3a", 0, 0, 0.2779], ["In", "3a", 0, 0, 0.7931], ["Br", "9b", 0.0319, 0.3124, 0.5504], ["Br", "9b", 0.0463, 0.7576, 0.3878]], "relaxed_in": "r²SCAN+U (U = 1 eV on Ce)", "starting_structure": "a calculated one from the Alexandria database"}, "values": {"electron_mass_mₑ": "over 50", "electron_masses_by_direction_mₑ": {"in the ab plane": "over 50", "along c": "over 50"}, "electron_density_of_states_mass_mₑ": 34, "effective_density_of_conduction_states_at_300_K_per_cm3": 4.9e+21, "conduction_bottom_at": "near k = (0.19, 0.19, 1.33)", "distance_to_the_next_conduction_band_of_its_spin_eV": 0.0, "distance_to_the_conduction_bottom_of_the_other_spin_eV": 0.85, "hole_mass_mₑ": 34, "hole_masses_by_direction_mₑ": {"in the ab plane": 30, "along c": 45}, "hole_density_of_states_mass_mₑ": 9.2, "effective_density_of_valence_states_at_300_K_per_cm3": 7e+20, "valence_top_at": "Γ", "distance_to_the_next_valence_band_of_its_spin_eV": 0.01, "distance_to_the_valence_top_of_the_other_spin_eV": 0.0}, "ground_state": {"method": "r²SCAN+U", "program": "dft", "energy_above_hull_meV_per_atom": 49, "magnetic_order": "ferromagnetic", "kind_of_order_is_decided_in_this_method": false}, "notes_on_the_results": {"notes": ["Electrons, whose edge lies at a point near k = (0.19, 0.19, 1.33): 1100 mₑ in the ab plane and 1900 along c, with a harmonic mean of 1300. Their density-of-states mass, that of one band with both spins which would hold as many carriers as all their valleys do, is 33.8 mₑ. At the edge's own wavevector, the next band of its spin lies 0.01 eV higher. Among the states within 0.1 eV of the edge, that vertical distance falls to zero. The other spin's edge lies about 0.85 eV higher.", "HSE06 puts the conduction bottom at zone-boundary point k = (0.5, 0, 0.5), so the electrons' masses may differ from these.", "The gap of these bands, 2.11 eV, is well under HSE06's, 3.65, so their edges may be other states than the real ones, or have other shapes.", "The conduction band may be cerium's 4f, which r²SCAN misplaces.", "The remaining notes are on the crystal's structure and ground state.", "The magnetic order is undecided, since the lowest states are too close to rank with confidence. The spins lie 8.3 Å or more apart and hardly couple, so they would be paramagnetic at all but the lowest temperatures."], "on_the_method": {"known_error": "We have no test on magnets or on bands as narrow as its electrons' and holes', whose masses depend strongly on the functional and the U, and whose real carriers often hop as small polarons."}}, "run_times": {"this_property": ["r²SCAN+U single point with band energies, 6 runs (10 atoms, 128 k-points, spin-polarised): from 40 s (bands at 23 k-points) to 3.0 min (bands at 320 k-points) on 16 vCPUs (Intel Xeon), summing to 9.3 min.", "BoltzTraP2, band interpolation and Boltzmann transport (10 atoms, 6 bands, 167 irreducible k-points): 3 s on 4 vCPUs (AMD EPYC).", "Together these used 2.5 vCPU-hours."]}}